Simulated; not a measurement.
{"formula": "GaPO4", "space_group": "P3_121", "property": "second-order optical susceptibility", "method": {"name": "r²SCAN perturbation theory to third order, for the electrons at low frequency with the ions held", "program": "The DFT code, with our own scripts for the figures over directions", "known_error": "In our tests on 17 crystals with gaps over 1.5 eV in r²SCAN, a main entry was typically 15% from the one measured with infrared light and at worst 3 times it, in NaNO₂, and small entries were far rougher."}, "notes": ["The response has local fields but no excitons, and keeps r²SCAN's own gap, which is about 5.4 eV on its k-mesh, though a mesh can miss the band edges.", "d is half of χ⁽²⁾, in Voigt's notation with x along a and z along c. Symmetry, and Kleinman's at low frequency, gives the entries that aren't listed, and all change sign in the inverted crystal.", "A powder's d is Kurtz and Perry's root mean square over orientations, which ignores phase matching. The largest d is a size, without its sign.", "Miller's ratio is the powder's d over the cube of the mean linear susceptibility.", "The remaining notes are on the crystal's structure and ground state.", "The gap in r²SCAN is typically 20 to 30% too narrow, by our tests."], "structure": {"cell": {"a": 4.904, "c": 11.082}, "sites": [["Ga", "3a", 0.4561, 0, "1/3"], ["P", "3b", 0.4559, 0, "5/6"], ["O", "6c", 0.0886, 0.6808, 0.2746], ["O", "6c", 0.1343, 0.7259, 0.7951]], "relaxed_in": "r²SCAN", "starting_structure": "a measured one from the Crystallography Open Database"}, "values": {"powder_d_pm_per_V": 0.65, "largest_d_with_pump_and_harmonic_polarised_alike_pm_per_V": 0.94, "light_polarised_for_that_d": "along a", "d_pm_per_V": {"d11": 0.94}, "refractive_indices_for_light_polarised": {"across c": 1.607, "along c": 1.626}, "miller_ratio_pm_per_V": 0.157}, "measured": ["Measured: refractive index 1.599 (single crystal, in the basal plane).", "Measured: refractive index 1.611 (single crystal, along c)."], "ground_state": {"method": "r²SCAN", "program": "dft", "energy_above_hull_meV_per_atom": 0, "magnetic_order": "none"}, "run_times": {"this_property": ["r²SCAN DFPT Raman tensors and χ⁽²⁾ with their ground state (18 atoms, 32 k-points, further k-points of its own for the field's response): 28 s on 16 vCPUs (AMD EPYC)."]}}